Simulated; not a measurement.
{"formula": "BaRh2Si2", "space_group": "Fddd", "property": "optical response and colour of a metal", "method": {"name": "r²SCAN", "program": "dft", "known_error": "In our tests on 21 metals, its reflectance near 633 nm missed the measured one by 4 percentage points in the median, but by 19 to 28 in copper, TiN and AuAl₂, and in an earlier test by 38 in VN."}, "notes": ["The spectrum is that of independent particles, without local fields or spin–orbit coupling. The free electrons' damping isn't calculated, but taken as 0.1 eV. The transitions between bands are smeared by 0.1 eV, and their lifetimes, which would smooth peaks and dips, are left out.", "A reflectance is a flat surface's at normal incidence, and the colour is that of its mirror reflection in daylight. They and ε are means over polarisations. The film is free-standing and has that mean ε, and the sunlight is AM1.5G. The sphere is far smaller than the wavelength, and a value for a range is a mean over photon energy.", "The lowest plasmon is taken as the first energy at which ε₁ rises through zero with an ε₂ under 2, or under 5 if that zero is sharp. The strongest peak of energy loss can lie far higher. Over 8 eV ε₁ often grazes zero, so the plasmon can be many eV wide, and another zero could have counted. Its energy hasn't been tested against measurement."], "caution": "The crystal's structure or ground state is in some doubt; see the notes after the results.", "values": {"unscreened_plasma_energy_of_free_electrons_eV": 3.63, "least_unscreened_plasma_energy_over_polarisations_eV": 2.37, "polarisation_of_plasmon_and_onset": "along a", "lowest_plasmon_eV": 12.19, "interband_onset_eV": null, "reflectance_percent": {"450 nm": 35, "550 nm": 37, "633 nm": 43, "650 nm": 45}, "permittivity_at_633_nm": {"ε1": 0.1, "ε2": 9.6}, "interband_ε2": {"0.5 eV": 50, "0.75 eV": 31, "1 eV": 19, "1.25 eV": 18, "1.5 eV": 12, "2 eV": 9.4, "3 eV": 8.4, "5 eV": 6.4}, "colour_CIELAB": {"L*": 68, "a*": 4, "b*": 3, "C*": 5}, "sunlight_absorbed_by_an_opaque_piece_percent": 48, "daylight_through_a_10_nm_film_percent": 43, "width_of_hyperbolic_range_eV": 0.0, "absorption_of_a_small_sphere_in_water_um2_per_um3": {"400 to 700 nm": 23, "700 to 1350 nm": 8.8}, "mean_interband_ε2_from_800_to_2500_nm": 24}, "structure": {"origin_choice": 2, "cell": {"a": 6.633, "b": 10.661, "c": 11.68}, "sites": [["Ba", "8a", 0.125, 0.125, 0.125], ["Rh", "16g", 0.125, 0.125, 0.4989], ["Si", "16f", 0.125, 0.4507, 0.125]], "relaxed_in": "r²SCAN", "starting_structure": "a calculated one from the Alexandria database"}, "ground_state": {"method": "r²SCAN", "program": "dft", "energy_above_hull_meV_per_atom": 57, "magnetic_order": "none"}, "notes_on_the_results": {"notes": ["The free electrons' plasma energy is 3.63 eV (4.2 along a, 4.1 along b and 2.4 along c). The plasmon is given for light polarised along a, where the crystal conducts best. That polarisation's ε₁ first rises through zero at 2.11 eV, but with an ε₂ of 6.3 that is too damped to count as a plasmon. The lowest zero that is sharp, or has little loss, is the plasmon at 12.19 eV.", "For light polarised along a, the ε₂ of the transitions between bands is already over 1 at 0.3 eV, the lowest energy that is looked at, so no onset is given. A clear window, in which it stays under 1 just above the plasmon, is looked for only where the plasmon lies under 5 eV.", "At 633 nm, by axis, ε is −1.4 + 6.9i along a, −2.0 + 6.0i along b and 3.7 + 16i along c. Depending on the polarisation, it reflects 41% along a, 43% along b and 46% along c, a contrast of 5 points.", "The absorption of a small sphere of it in water has no strong, clear peak between 0.5 and 5 eV, but rises to 47 μm² per μm³ by 5 eV. The sphere's plasmon needs ε₁ near −3.5 and a small ε₂.", "From 0.83 eV to 2.15 eV, ε₁ is negative for one polarisation and positive for another, and that is the widest of several such stretches. But to count as hyperbolic it has to be larger in size than ε₂ in both, and no such range is 0.05 eV wide. Within that stretch it comes nearest at 1.04 eV, where ε is −15 + 17i along a, −22 + 23i along b and 8.5 + 21i along c.", "The remaining notes are on the crystal's structure and ground state.", "The crystal lies 57 meV per atom above another structure of this formula, one from the Materials Project in space group P2_1/c."]}, "run_times": {"this_property": ["r²SCAN single point with independent-particle optics (10 atoms, 7×7×7 k-mesh, 144 bands, k·p interpolation between the k-points): 7.5 min on 4 vCPUs (Intel Xeon)."]}}